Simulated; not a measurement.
{"formula": "Ba2Zn3", "space_group": "R-3m", "property": "magnetic ground state among collinear orders", "method": {"name": "r²SCAN", "program": "dft", "known_error": "On metals with no moment on V to Ni or in an f shell in our tests, it told rightly whether a magnet has a net moment or is an antiferromagnet in 4 of 7, gave moments to 7 of 18 that have no magnetic order, and made weak magnets' moments several times too large. Its competing phases and elements may have used any of our builds. Put on one zero, their energies agreed within 0.13 meV per atom in nine of ten, but about one magnetic run in fifty ended in another state."}, "notes": ["The moments are spins alone, and a site's is that within a sphere whose radius is about 0.4 of its atom's shortest bond.", "A label such as Zn1 counts that element's sites, in the structure's order.", "r²SCAN can give a metal moments that are too large, or that the real one lacks, and can choose the wrong order."], "caution": "Some of these results are doubtful; see the notes after them.", "values": {"magnetic_order": "antiferromagnetic", "kind_of_order_is_decided_in_this_method": true, "net_moment_μB_per_formula_unit": 0.0, "site_moments_μB": {"Ba": [0.06, -0.06], "Zn1": [0.2, -0.2]}, "list_of_orders": [{"order": "the ground state's order (spins opposed in all of the Zn1–Zn1 pairs at 9.24 Å)", "energy_meV_per_magnetic_atom": -9.5}, {"order": "parallel spins", "energy_meV_per_magnetic_atom": 0}, {"order": "no moments", "energy_meV_per_magnetic_atom": 24}]}, "structure": {"cell": {"a": 4.678, "c": 26.504}, "sites": [["Ba", "6c", 0, 0, 0.4177], ["Zn", "3a", 0, 0, 0], ["Zn", "6c", 0, 0, 0.166]], "relaxed_in": "r²SCAN", "starting_structure": "a calculated one from the Alexandria database"}, "ground_state": {"method": "r²SCAN", "program": "dft", "energy_above_hull_meV_per_atom": 99}, "notes_on_the_results": {"notes": ["By their coarse meshes of k-points, the list's energies can be several meV off.", "The crystal lies 99 meV per atom above another structure of this formula, one from Alexandria in space group Immm.", "Spins are parallel out to 8.10 Å, and opposed in all of the Zn1–Zn1 pairs at 9.24 Å and in none at 9.36 Å. The spins form alternating (001) layers, 8.8 Å apart.", "This is the lowest state found from five collinear starts. The list's distances and energies, per magnetic atom, are from rougher runs with fewer k-points, on the structure relaxed from parallel spins. With the full k-points, and relaxed only where that promised a gain, this state lies 12.3 meV per magnetic atom below parallel spins. Relaxing this order promised next to no gain, so its structure is the one to which the parallel start relaxed. The atoms that count as magnetic here are 1/3 of the Zn."]}}